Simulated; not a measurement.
{"formula": "Li3ScIn2O6", "space_group": "C2/m", "property": "refractive index and optical absorption", "method": {"name": "r²SCAN by independent particles, moved to HSE06's gap, without excitons, local fields, phonons or spin–orbit coupling", "program": "dft", "known_error": "In our tests on 54 crystals with direct gaps over 1.2 eV, it missed the refractive index measured below the gap by 3% on average, while Abbe numbers were about a quarter too high, and absorption near the edge was often only half the measured."}, "notes": ["The remaining notes are on the crystal's structure and ground state.", "The gap in r²SCAN is typically 20 to 30% too narrow, by our tests."], "values": {"refractive_index_at_long_wavelengths": 1.9, "electronic_permittivity": 3.63, "refractive_index_at_589_nm": 1.94, "refractive_index_at_589_nm_by_polarisation": {"perpendicular to the ab plane": 1.89, "along a": 1.96, "along b": 1.96}, "birefringence_at_long_wavelengths": 0.068, "birefringence_at_589_nm": 0.072, "abbe_number": 37, "onset_of_direct_absorption_at_1_per_μm_eV": 4.97, "onset_above_band_gap_eV": 0.34, "onset_of_direct_absorption_at_10_per_μm_eV": 5.41, "direct_absorption_at_589_nm_per_μm": 0, "efficiency_of_an_ideal_solar_cell_0.5_μm_thick_by_direct_absorption_percent": 0.0}, "structure": {"cell": {"a": 5.445, "b": 9.437, "c": 5.293, "beta": 109.99}, "sites": [["Li", "2a", 0, 0, 0], ["Li", "4g", 0, 0.3368, 0], ["Sc", "2d", 0, 0.5, 0.5], ["In", "4h", 0, 0.1669, 0.5], ["O", "4i", 0.2535, 0, 0.7368], ["O", "8j", 0.2415, 0.3374, 0.7376]], "relaxed_in": "r²SCAN", "starting_structure": "a calculated one from the Alexandria database"}, "ground_state": {"method": "r²SCAN", "program": "dft", "energy_above_hull_meV_per_atom": 49, "magnetic_order": "none"}, "notes_on_the_results": {"notes": ["Every transition is moved up by 0.98 eV, which makes the least direct gap 4.90 eV, as in HSE06. The band gap in HSE06 is 4.63 eV, and without phonons nothing is absorbed between the two.", "The transition across r²SCAN's least direct gap, at Γ, is allowed: its Kane energy 2|p|²/m is 1.55 eV, as a mean over polarisations.", "Some polarisation reaches 1 per μm at 4.90 eV, and at 5.09 eV all of them do, a spread of 0.18 eV. The first polarisation lies perpendicular to the ab plane and the last along a, 89° apart.", "Up to 12 eV, the mean ε₂, smoothed by 0.1 eV, has peaks of 5.0 at 9.0 eV and 4.8 at 9.8 eV.", "The onsets share the error of HSE06's gap. In our tests on crystals other than halides to which it gave 4 to 6 eV, HSE06 missed 14 measured band gaps by 0.4 eV on average, nearly always too narrow, and 28 edges of absorption by as much, either way."]}, "run_times": {"this_property": ["HSE06 single point with band energies (12 atoms, 36 k-points, bands at 5 k-points): 13 s on 16 vCPUs (Intel Xeon).", "r²SCAN single point with independent-particle optics (12 atoms, 135 k-points, 77 bands, k·p interpolation between the k-points): 46 s on 4 vCPUs (Intel Xeon).", "r²SCAN single point with independent-particle optics (12 atoms, 135 k-points, 1 k-point for the optics, 25 empty bands): 22 s on 4 vCPUs (Intel Xeon).", "Together these used 8.0 vCPU-minutes."]}}